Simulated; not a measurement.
{"formula": "C7H3CdNO4", "space_group": "P2_1/c", "property": "Bader charges", "method": {"name": "r²SCAN+rVV10, with Bader's analysis of the density", "program": "our DFT code", "known_error": "In our tests on over 100 crystals, our DFT code's and VASP's mean charges of an element differed by 0.01 e in the median, and by about 0.3 e at most, in perchlorates, where our DFT code's match a calculation with all the electrons."}, "notes": ["Sites are numbered by element in the order of the structure's list, and are given only where an element's atoms differ by 0.05 e or more.", "A Bader charge is not an oxidation state: in a salt it's usually smaller, and in an alloy it also counts how the atoms share the space.", "Our own script averages the atoms' charges, and gives any maximum of the density on a bond between two like atoms of a non-metal or metalloid to those atoms.", "The remaining notes are on the crystal's structure and ground state.", "The gap in r²SCAN+rVV10 is typically 20 to 30% too narrow, by our tests."], "values": {"mean_charges_e": {"Cd": 1.41, "C": 0.66, "O": -1.25, "N": -1.31, "H": 0.1}, "charges_of_unlike_sites_e": {"C1": 1.79, "C2": 0.55, "C3": 1.77, "C4": 0.0, "C5": 0.56, "C6": -0.03, "C7": -0.03}, "mean_basin_volumes_Å3": {"Cd": 15.2, "C": 8.3, "O": 15.6, "N": 13.9, "H": 5.5}}, "structure": {"cell": {"a": 10.737, "b": 7.874, "c": 8.541, "beta": 113.14}, "sites": [["Cd", "4e", 0.1383, 0.1318, 0.4642], ["C", "4e", 0.0831, 0.7398, 0.4016], ["C", "4e", 0.2173, 0.7377, 0.8858], ["C", "4e", 0.2546, 0.0571, 0.869], ["C", "4e", 0.2923, 0.626, 0.3652], ["C", "4e", 0.3642, 0.5429, 0.8476], ["C", "4e", 0.4109, 0.6622, 0.3424], ["C", "4e", 0.4469, 0.6713, 0.831], ["O", "4e", 0.0061, 0.6249, 0.3193], ["O", "4e", 0.059, 0.6524, 0.9967], ["O", "4e", 0.2271, 0.107, 0.9912], ["O", "4e", 0.2618, 0.1516, 0.7537], ["N", "4e", 0.2555, 0.576, 0.8814], ["H", "4e", 0.3838, 0.0903, 0.3351], ["H", "4e", 0.4748, 0.5594, 0.334], ["H", "4e", 0.461, 0.1433, 0.6876]], "relaxed_in": "r²SCAN+rVV10", "starting_structure": "a measured one from the Crystallography Open Database"}, "ground_state": {"method": "r²SCAN+rVV10", "program": "our DFT code", "energy_above_hull_meV_per_atom": 211, "magnetic_order": "none"}, "run_times": {"this_property": ["Our DFT code, r²SCAN+rVV10 single point with Bader charges (64 atoms, 72 k-points): 40 s on 16 vCPUs (AMD EPYC)."]}}